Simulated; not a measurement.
{"formula": "C10H10N4O6", "space_group": "Fdd2", "property": "Bader charges", "method": {"name": "r²SCAN+rVV10, with Bader's analysis of the density", "program": "our DFT code", "known_error": "In our tests on over 100 crystals, our DFT code's and VASP's mean charges of an element differed by 0.01 e in the median, and by about 0.3 e at most, in perchlorates, where our DFT code's match a calculation with all the electrons."}, "notes": ["Sites are numbered by element in the order of the structure's list, and are given only where an element's atoms differ by 0.05 e or more.", "A Bader charge is not an oxidation state: in a salt it's usually smaller, and in an alloy it also counts how the atoms share the space.", "Our own script averages the atoms' charges, and gives any maximum of the density on a bond between two like atoms of a non-metal or metalloid to those atoms.", "The remaining notes are on the crystal's structure and ground state.", "In a crystal of molecules, the gap in r²SCAN+rVV10 was typically 35 to 45% narrower than by G₀W₀ in our tests."], "structure": {"cell": {"a": 23.368, "b": 27.075, "c": 3.499}, "sites": [["C", "16b", 0.0312, 0.0038, 0], ["C", "16b", 0.054, 0.0494, 0.1074], ["C", "16b", 0.0681, 0.4658, 0.3896], ["C", "16b", 0.1124, 0.0559, 0.1001], ["C", "16b", 0.1238, 0.2247, 0.131], ["H", "16b", 0.0271, 0.0796, 0.2023], ["H", "16b", 0.0522, 0.43, 0.299], ["H", "16b", 0.0588, 0.2762, 0.2232], ["H", "16b", 0.0929, 0.1978, 0.0339], ["H", "16b", 0.1168, 0.34, 0.4307], ["O", "16b", 0.0073, 0.2061, 0.7337], ["O", "16b", 0.0296, 0.3589, 0.9616], ["O", "16b", 0.0614, 0.1438, 0.5941], ["N", "16b", 0.013, 0.1631, 0.5945], ["N", "16b", 0.1034, 0.269, 0.2347]], "relaxed_in": "r²SCAN+rVV10", "starting_structure": "a measured one from the Crystallography Open Database"}, "values": {"mean_charges_e": {"C": 0.2, "H": 0.25, "O": -0.58, "N": -0.25}, "charges_of_unlike_sites_e": {"C1": -0.02, "C2": 0.02, "C3": 0.0, "C4": 0.51, "C5": 0.49, "H1": 0.16, "H2": 0.14, "H3": 0.57, "H4": 0.2, "H5": 0.16, "N1": 0.88, "N2": -1.38}, "mean_basin_volumes_Å3": {"C": 9.8, "H": 4.5, "O": 15.8, "N": 9.4}}, "ground_state": {"method": "r²SCAN+rVV10", "program": "our DFT code", "energy_above_hull_meV_per_atom": 453, "magnetic_order": "none"}, "run_times": {"this_property": ["Our DFT code, r²SCAN+rVV10 single point with Bader charges (60 atoms, 96 k-points): 49 s on 16 vCPUs (AMD EPYC)."]}}